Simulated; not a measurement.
{"material": "amorphous Ge₁₆In₁₃Se₇₁", "family": "selector and phase-change alloys", "design": {"base": "Se", "second": "Ge", "second_percent": 16, "third": "In", "third_percent": 13, "fourth": null, "fourth_percent": 0}, "nominal_atomic_percent": {"Ge": 16.0, "In": 13.0, "Se": 71.0}, "method": "One cell of this glass, which learned potentials quenched from the melt and DFT then relaxed. One cell's values scatter about the glass's. The melts were cooled under a load, which was chosen to bring six trial glasses near their measured densities. So fast a quench leaves more disorder than a real glass has, and the composition may really crystallise or unmix. VASP then calculated the cells in r²SCAN+rVV10 at one k-point, without spin. A cell counts as relaxed if no force is over 0.15 eV/Å. A learned potential proposes how the ions follow a strain or a field, and directions in which it slides are pinned. That can leave one cell's modulus a fifth too high. The moduli are Voigt's averages, an upper bound. Neighbours are counted within 0.4 Å of the sum of their covalent radii but not across four-membered rings, and their means are over the atoms. The mean bond length averages each kind of bond's median. The formation energy is from the elements' crystals and molecules, whose runs had their own cutoff and k-meshes, with no correction. The electrons' responses are plain r²SCAN's. The spectrum is of independent electrons on a finer mesh, with the empty bands raised by HSE06's shift. Tauc's line is fitted where α is 100,000 to 400,000 per cm. The index is at 1550 nm, from that spectrum alone. The index leaves out the defects' absorption, below the Tauc gap or under 0.25 eV in r²SCAN. A nearly gapless cell's index can be a fifth from the others'.", "check_against_measurements": {"summary": "Against measurements on chalcogenide films and glasses, this method's mean error, and its root-mean-square error in a change, were: density 3% low and 4% (32 cases, and 1 with no value); Young's modulus 14% low and 20% (32 cases); index 7% high and 11% (18 cases); dielectric constant κ 4% high and 24% (8 cases, and 2 with no value); Tauc gap 22% low and 29% (27 cases). Over amorphous materials of all sorts, they were 1% high and 2% for 50 bond lengths, and 1% high and 13% for 53 coordination numbers. Between like materials the Tauc gap did no better than predicting no change. There were too few cases to judge dielectric constant κ. No formation energy or thermal conductivity was compared.", "properties": {"density": {"bar": "met", "least_change_taken_as_resolved": "10%"}, "Young's modulus": {"bar": "missed, with an error in a change of 20%, against a bar of 13% and 44% for predicting no change", "least_change_taken_as_resolved": "22%"}, "refractive index": {"bar": "missed, with an error in a change of 11%, against a bar of 3.5% and 22% for predicting no change", "least_change_taken_as_resolved": "13%"}, "mean bond length": {"bar": "missed, with an error in a change of 2.7% among films, against a bar of 2% and 22% for predicting no change", "least_change_taken_as_resolved": "4%"}, "mean coordination number": {"bar": "missed, with an error in a change of 13% (15% among films), against a bar of 10% and 69% for predicting no change", "least_change_taken_as_resolved": "17%"}}, "failed": {"Tauc gap, between like materials": "an error in a change of 29%, against a bar of 9% and 24% for predicting no change"}}, "atoms_in_the_cell": {"Ge": 16, "In": 12, "Se": 69}, "density_g_per_cm3": 4.61, "youngs_modulus_gpa": 20.581, "mean_coordination": 2.825, "mean_bond_length_angstrom": 2.479, "formation_energy_ev_per_atom": -0.263, "bulk_modulus_gpa": 15.339, "shear_modulus_gpa": 8.062, "failures": [], "structure_from_the_learned_potential": {"cubic_cell_side_angstrom": 14.198, "positions_angstrom": {"Ge": [[9.882, 1.991, 9.773], [13.005, 4.907, 5.396], [1.258, 13.934, 8.664], [11.288, 4.927, 8.566], [5.84, 8.631, 11.486], [12.96, 8.392, 0.522], [0.59, 13.795, 1.273], [2.498, 3.424, 13.548], [7.429, 2.885, 3.994], [9.83, 11.081, 6.484], [11.192, 8.692, 8.826], [6.872, 7.478, 0.869], [4.684, 3.817, 4.854], [2.38, 5.788, 5.422], [0.023, 10.607, 8.851], [4.364, 8.001, 8.028]], "In": [[2.276, 6.524, 0.502], [11.696, 11.296, 1.807], [3.648, 13.551, 3.509], [13.333, 3.12, 0.566], [7.472, 6.542, 9.127], [1.057, 10.664, 2.498], [7.57, 13.363, 3.973], [10.853, 5.122, 2.245], [0.089, 7.527, 11.026], [11.927, 13.524, 8.411], [4.529, 9.91, 2.5], [8.657, 9.747, 3.57]], "Se": [[10.436, 9.16, 5.311], [12.381, 6.086, 0.283], [5.787, 13.459, 1.905], [1.581, 13.48, 10.982], [0.842, 8.356, 13.484], [7.522, 11.398, 5.721], [0.656, 3.524, 11.96], [9.525, 13.956, 9.472], [11.689, 7.942, 10.999], [0.372, 6.274, 4.247], [6.722, 4.074, 9.551], [6.742, 1.997, 12.575], [5.316, 2.453, 2.934], [11.261, 12.849, 6.0], [6.721, 14.056, 11.733], [13.016, 9.112, 7.405], [5.091, 8.414, 13.789], [2.544, 8.245, 2.466], [12.074, 2.653, 2.871], [10.039, 3.116, 7.693], [6.192, 10.756, 8.949], [8.938, 8.217, 0.018], [5.198, 0.398, 5.342], [3.016, 11.161, 4.289], [8.159, 4.967, 2.903], [4.206, 10.357, 7.792], [10.29, 13.96, 13.089], [12.911, 11.936, 10.252], [9.609, 10.475, 8.806], [11.473, 4.853, 10.937], [2.679, 3.503, 6.068], [6.508, 8.272, 3.162], [6.268, 7.182, 6.949], [4.207, 5.944, 3.937], [4.837, 13.556, 7.434], [8.219, 3.37, 11.183], [3.423, 1.219, 13.553], [1.492, 4.122, 1.434], [13.725, 1.206, 8.143], [13.11, 9.148, 2.81], [8.249, 12.877, 13.144], [6.688, 3.64, 6.101], [4.003, 5.225, 13.24], [13.474, 5.12, 7.714], [1.632, 11.924, 0.317], [5.645, 11.395, 0.736], [13.306, 2.614, 4.856], [9.992, 7.908, 2.078], [3.266, 0.956, 8.137], [11.833, 10.179, 13.665], [9.073, 1.259, 4.165], [1.132, 12.001, 7.274], [10.079, 1.194, 0.785], [6.593, 5.096, 1.05], [11.826, 2.486, 10.975], [1.902, 0.993, 2.682], [1.593, 9.398, 10.078], [13.789, 0.785, 13.703], [10.926, 5.767, 4.775], [2.212, 7.337, 7.228], [3.421, 0.868, 11.209], [10.62, 3.353, 14.172], [8.058, 7.971, 11.188], [9.969, 6.797, 7.848], [9.174, 11.855, 2.163], [1.294, 5.275, 10.523], [4.347, 7.201, 10.315], [5.472, 10.941, 11.189], [13.353, 12.923, 2.987]]}}, "structure_relaxed_by_dft": {"cubic_cell_side_angstrom": 14.224, "positions_angstrom": {"Ge": [[9.782, 2.1, 9.911], [13.013, 4.848, 5.387], [0.807, 13.884, 8.515], [11.361, 4.873, 8.608], [5.841, 8.694, 11.461], [13.148, 8.46, 0.465], [0.787, 13.94, 1.465], [2.695, 3.497, 13.639], [7.555, 2.869, 3.996], [9.755, 10.95, 6.402], [11.144, 8.606, 8.841], [6.856, 7.391, 0.776], [4.835, 3.864, 4.967], [2.401, 5.737, 5.473], [14.11, 10.576, 8.715], [4.343, 8.007, 8.017]], "In": [[2.441, 6.637, 0.444], [11.871, 11.349, 1.778], [3.774, 13.616, 3.867], [13.551, 3.342, 0.468], [7.383, 6.329, 9.183], [1.167, 10.746, 2.58], [7.963, 13.294, 3.807], [10.928, 5.158, 2.182], [0.151, 7.569, 10.992], [11.568, 13.659, 8.237], [4.601, 9.929, 2.545], [8.709, 9.675, 3.435]], "Se": [[10.367, 9.009, 5.275], [12.567, 6.162, 0.198], [5.842, 13.552, 2.121], [0.697, 13.337, 10.813], [0.991, 8.475, 13.428], [7.491, 11.368, 5.546], [0.823, 3.55, 12.025], [9.288, 14.092, 9.435], [11.754, 7.933, 11.014], [0.415, 6.154, 4.23], [6.642, 3.924, 9.756], [5.905, 2.051, 13.043], [5.381, 2.377, 3.12], [11.185, 12.711, 5.853], [6.425, 0.129, 11.818], [12.942, 8.993, 7.367], [5.133, 8.54, 13.792], [2.596, 8.269, 2.49], [12.228, 2.784, 2.74], [10.064, 3.103, 7.744], [6.24, 10.718, 8.862], [8.981, 7.938, 14.101], [5.147, 0.495, 5.815], [3.128, 11.138, 4.416], [8.196, 4.905, 2.778], [4.228, 10.361, 7.725], [10.091, 14.166, 12.891], [12.748, 12.012, 10.083], [9.653, 10.488, 8.781], [11.687, 4.742, 10.96], [2.847, 3.489, 6.196], [6.567, 8.193, 3.067], [6.237, 7.122, 6.987], [4.243, 5.947, 4.007], [4.677, 13.61, 7.808], [8.3, 3.38, 11.302], [3.804, 1.431, 14.028], [1.687, 4.262, 1.467], [13.459, 1.217, 7.834], [13.225, 9.195, 2.787], [7.955, 13.238, 13.196], [6.913, 3.73, 6.119], [4.164, 5.308, 13.186], [13.522, 5.09, 7.697], [1.84, 12.083, 0.466], [5.747, 11.514, 0.886], [13.254, 2.547, 4.841], [10.101, 7.872, 1.94], [2.964, 0.903, 8.64], [12.008, 10.25, 13.647], [9.231, 1.26, 4.273], [0.92, 11.987, 7.093], [10.414, 1.2, 0.624], [6.456, 5.02, 1.006], [11.91, 2.369, 10.932], [1.963, 1.017, 3.056], [1.544, 9.511, 9.954], [14.223, 0.929, 13.835], [10.943, 5.725, 4.774], [2.178, 7.329, 7.235], [2.966, 0.58, 10.941], [10.793, 3.442, 14.099], [8.017, 7.926, 11.146], [9.934, 6.705, 7.925], [9.281, 11.786, 1.976], [1.404, 5.293, 10.552], [4.25, 7.324, 10.337], [5.57, 11.011, 11.103], [13.462, 12.986, 3.054]]}}, "run_times": ["melt and quench on a learned NEP in LAMMPS, and an anneal on PET-MAD-S 1.6, 6 runs (97 to 103 atoms): 754 to 1,116 s each on 4 vCPUs (AMD EPYC, Intel Xeon).", "r²SCAN+rVV10 relaxation in VASP, 6 runs (97 to 103 atoms): 331 to 2,547 s each on 16 vCPUs (AMD EPYC, Intel Xeon).", "r²SCAN response to a field in VASP, 2 runs (97 atoms): 1,744 to 2,963 s each on 16 vCPUs (AMD EPYC).", "r²SCAN+rVV10 force constants in VASP, 2 runs (97 atoms): 791 to 921 s each on 16 vCPUs (AMD EPYC).", "r²SCAN+rVV10 elastic constants in VASP, 6 runs (97 to 103 atoms): 786 to 1,270 s each on 16 vCPUs (AMD EPYC).", "HSE06 levels in VASP, 4 runs (97 to 103 atoms): 256 to 1,382 s each on 16 vCPUs (AMD EPYC, Intel Xeon).", "r²SCAN optical spectrum in VASP, 4 runs (97 to 103 atoms): 442 to 996 s each on 16 vCPUs (AMD EPYC, Intel Xeon).", "r²SCAN response to a field in VASP, with no result, 2 runs: 95 to 142 s each on 16 vCPUs (AMD EPYC, Intel Xeon)."]}